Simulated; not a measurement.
{"formula": "ScHf6N8", "space_group": "Fm-3m", "property": "relaxed structure and formation energy", "method": {"name": "r²SCAN", "program": "dft", "known_error": "On compounds other than oxides and halides in our tests, it missed measured formation enthalpies by 0.06 eV per atom and volumes by 1.6% on average. Its competing phases and elements may have used any of our builds. Put on one zero, their energies agreed within 0.13 meV per atom in nine of ten, but about one magnetic run in fifty ended in another state."}, "notes": ["A learned potential took the relaxation's first steps, and DFT finished it. No distortion of lower symmetry was looked for, except any that an order of spins or orbitals brings, so the crystal may be unstable against one.", "The values with spin–orbit coupling rest on a further run, with no atom moved. All the others leave it out.", "The hull is built from a list of measured and predicted phases of these elements, in the same method. Most of those were relaxed by a learned potential and then loosely by DFT, which in a few left the potential's cell as it was.", "In our tests the cohesive energies of 22 transition metals missed by 0.4 eV per atom on average, and a compound carries its elements' errors in proportion.", "The states at the Fermi level are averaged over about 0.1 eV.", "A label such as N1 counts that element's sites, in the structure's order.", "The formation energy is relative to hcp Sc (ferromagnetic in r²SCAN, unlike the real metal; the moments lower that metal by about 40 meV per Sc atom), hcp Hf and N₂ molecules.", "Our list of phases has no other structure of this formula, so none was compared."], "values": {"formation_energy_eV_per_atom": -1.925, "energy_above_hull_meV_per_atom": 28, "cohesive_energy_eV_per_atom": 7.29, "band_gap_eV": 0.0, "states_at_fermi_level_per_eV_per_atom": 0.12, "unenhanced_sommerfeld_coefficient_mJ_per_K2_per_mol_of_atoms": 0.28, "density_g_per_cm3": 11.3, "volume_Å3_per_atom": 12.03, "magnetic_order": "none", "formation_energy_with_spin_orbit_eV_per_atom": -1.921, "band_gap_with_spin_orbit_eV": 0.0, "states_at_fermi_level_with_spin_orbit_per_eV_per_atom": 0.12, "dimensions_of_bonding": 3, "is_polar": false, "nearest_neighbours_Å": {"Sc–N": 2.17, "Hf–N": 2.24}, "neighbours": {"Sc": "6 N at 2.17 Å and 12 Hf at 3.17 Å [ScN₆ octahedron]", "Hf": "6 N at 2.24 Å, 2 Sc at 3.17 Å and 8 Hf at 3.17 Å [HfN₆ octahedron, angles 87 to 93°]", "N1": "6 Hf at 2.24 Å", "N2": "1 Sc at 2.17 Å and 4 Hf at 2.24 Å"}, "lowest_mixture_of_other_formulas": [{"formula": "Hf7N8", "space_group": "P-1", "share_of_atoms": 0.5, "formation_energy_eV_per_atom": -1.907, "structure_is_from": "OQMD"}, {"formula": "ScHfN2", "space_group": "R-3m", "share_of_atoms": 0.267, "formation_energy_eV_per_atom": -2.111, "structure_is_from": "Alexandria"}, {"formula": "Hf3N4", "space_group": "Pnma", "share_of_atoms": 0.233, "formation_energy_eV_per_atom": -1.873, "structure_is_from": "the Materials Project"}], "energy_above_that_mixture_meV_per_atom": 28}, "structure": {"cell": {"a": 8.97}, "sites": [["Sc", "4a", 0, 0, 0], ["Hf", "24d", 0, 0.25, 0.25], ["N", "8c", 0.25, 0.25, 0.25], ["N", "24e", 0.2425, 0, 0]], "relaxed_in": "r²SCAN", "before_relaxation": {"source": "a calculated one from the Alexandria database", "space_group": "Fm-3m", "cell": {"a": 8.996}, "sites": [["Sc", "4a", 0, 0, 0], ["Hf", "24d", 0, 0.25, 0.25], ["N", "8c", 0.25, 0.25, 0.25], ["N", "24e", 0.2431, 0, 0]]}}, "notes_on_the_results": {"notes": ["Through its 6 N, Sc shares edges with 12 Hf. Through its 6 N, Hf shares edges with 2 Sc and 8 Hf, and corners with 6 Hf (Hf–N–Hf 177 to 180°).", "The relaxed crystal is itself among the listed phases, one from Alexandria.", "No lower state came from starting with parallel spins."]}, "run_times": {"relaxation_and_ground_state": ["The learned potential PET-MAD, first guess at the structure, which DFT may not use (15 atoms): 13 s on 4 vCPUs (AMD EPYC).", "r²SCAN single point, 5 runs (15 atoms): from 9 s (6×6×6 k-mesh, light settings) to 16 s (8×8×8 k-mesh) on 4 vCPUs (AMD EPYC), summing to 63 s.", "r²SCAN relaxation (15 atoms, 6×6×6 k-mesh, 5 steps): 14 s on 4 vCPUs (AMD EPYC).", "r²SCAN single point with band energies (15 atoms, 6×6×6 k-mesh, bands at 68 k-points): 20 s on 4 vCPUs (AMD EPYC).", "r²SCAN single point with density of states (15 atoms, 5×5×5 k-mesh, 10×10×10 k-mesh for the density of states): 15 s on 4 vCPUs (AMD EPYC).", "r²SCAN+SOC single point with density of states (15 atoms, 5×5×5 k-mesh, 10×10×10 k-mesh for the density of states): 18 s on 16 vCPUs (AMD EPYC).", "Together these used 13 vCPU-minutes."]}}